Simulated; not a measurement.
{"what": "Modifying a surface, as before an etch: added HBr, on bare rutile GeO₂(110)", "coverage": "6 HBr molecules in the cell, which is 5.6 per nm², or 1 for each (1×1) cell of the unreconstructed face", "series": "The coverage changes, through 1, 2, 3, 4, 6 and 9 in the cell.", "method": "Plane-wave PAW DFT in our DFT code, with a smooth cutoff centred on 570 eV, a Γ-centred 2×2 mesh, a dipole correction, and Gaussian smearing of 0.02 eV, extrapolated to zero. Slabs and gases were relaxed in r²SCAN+rVV10. RPBE, rev-vdW-DF2 and HSE06 are single points on the r²SCAN+rVV10 structures and lattice, and of those only rev-vdW-DF2 has dispersion. The cell keeps the untreated lattice, so a modified layer can be strained. Energies have no zero-point, thermal or spin–orbit terms, and none is a barrier. Each slab's energy had a search for lower electronic states, spin-polarised ones included (a lighter one in HSE06). Each gas is the lowest of a few shapes, in each functional's own lowest spin, which needn't be the measured ground state.", "starting_surface": "Ge₄₈O₉₆, over 107.1 Å². The slab was cut from the bulk crystal, with 4 trilayers, of which the lowest 2 are held. Its back is bare and relaxed. Binding on this face changes with the number of layers. On the bare slab, split water is bound about 0.1 eV (7%) more weakly than with five or six.", "search": "Basin hopping with short anneals, on the learned potentials PET-MAD-XS and PET-MAD-S (1.6), which have no spin, tried 16,896 structures, with the added atoms on the surface, in its bonds and beneath it. The lowest structures at a lower coverage (repeated at other sites), at a neighbouring coverage (after a further search) and with other added elements were also tried here, first on a learned potential. The structure shown was missed by this coverage's own search, and made from the lowest with another element in the added one's place. The surface's own atoms could move, but none was added or lost. A structure didn't count if a molecule had come off (but for a hydride that hydrogen bonds hold), if two like added atoms had bonded, if one lay among the held atoms, or if it stood over 6 Å above the starting top. DFT calculated 17 of them and relaxed 4, with PET-MAD-S choosing the optimiser's steps. The lowest in this cell needn't be the real surface's form, nor one that it can reach.", "known_errors": "This surface's values haven't been checked against measurements. On elemental metals, r²SCAN+rVV10 overbound 14 measured adatoms by a mean 12% of their bonds (0.41 eV), and RPBE erred by 5%. Against nine measured enthalpies of reactions among main-group gases, the bare electronic energies were off by a mean 2% (0.16 eV) in r²SCAN+rVV10, 8% in RPBE, 5% in rev-vdW-DF2 and 2% in HSE06. Against four of tungsten's fluorides, which also lack spin–orbit coupling, r²SCAN+rVV10 overbound by a mean 7% (0.9 eV). Removal energies haven't been checked against measurements, and aren't etch rates. They can jump by several eV between coverages, with how well the hole heals. Of about 1,600 whose remaining atoms another calculation also reached, a fifth were over 10% lower with the rest in its lowest known form. RPBE's removal energies can be far below the others'. In one test each on Si, TiN and HfO₂, relaxing the slabs in RPBE at its own volume raised them by 1, 5 and 19% (up to 0.65 eV), which closed under a fifth of that difference. A second search, twice as hard and from another seed, ended over 0.05 eV a cell above or below the first in 3 of 78 plain overlayers, and in 33 of 76 rebuilt layers. Those 33 differed by a median 3% of the mean reaction energy (0.04 eV), and four by over 10%. On the same structures and one k-point, VASP differed from our DFT code by a mean 0.7% in both 173 reaction energies (0.01 eV) and 100 removal energies (0.03 eV).", "lowest_structure_in_r²SCAN+rVV10": "The added atoms lie on the surface, and break none of its back bonds. Still whole: 1 of the 6 HBr.", "reaction_energies_eV (negative is downhill)": [{"reaction": "HBr(g) → HBr(surface, split or whole)", "mean_from_the_starting_surface": {"r²SCAN+rVV10": -1.2, "RPBE": -0.29, "rev-vdW-DF2": -1.0, "HSE06": -0.82}, "methods_on_its_sign": "they agree", "mean_from_4_to_6_in_the_cell": {"r²SCAN+rVV10": -0.25, "RPBE": 0.5, "rev-vdW-DF2": -0.16, "HSE06": 0.09}}], "taking_off_an_atom": {"about": "The energy to take one atom of the surface into the gas, alone or with ligands from within 5 Å. PET-MAD-S ranked up to 12 unlike atoms that have enough within that reach, mostly with only their own and the nearest others, and DFT relaxed what the easiest of those left behind. That had no further search, so each value is an upper bound on its reaction's energy in this cell. A lone atom was taken from a modified site. Bonds and moves are net changes, since a like atom can drop into the hole. Only these products were tried.", "from_this_surface": [{"leaves_as": "GeBr₄(g)", "its_unpaired_electrons_in_r²SCAN+rVV10": 0, "energy_eV": {"r²SCAN+rVV10": 1.51, "RPBE": -2.12, "rev-vdW-DF2": 0.87, "HSE06": -0.11}, "methods_on_the_sign": "they disagree, though the two with dispersion agree", "bonds_cut": {"Ge–O": 6, "Ge–Br": 3, "Br–H": 1}, "net_bonds_gained_by_the_rest": {"O–H": 1}, "its_ligands": "It had none of its 4 ligands, and took 4 from other atoms.", "atoms_tried": 4, "largest_move_of_the_rest_Å": 1.32, "with_the_rest_in_its_lowest_known_form": {"about": "Another calculation reached a lower structure of the remaining atoms, by taking GeBr₄ off the surface with added HBr (6 in the cell), in another structure of that surface. Getting there from this one may take several hops, which weren't calculated.", "energy_eV": {"r²SCAN+rVV10": 1.34, "RPBE": -2.25, "rev-vdW-DF2": 0.66, "HSE06": -0.28}}}, {"leaves_as": "H₂O(g)", "its_unpaired_electrons_in_r²SCAN+rVV10": 0, "energy_eV": {"r²SCAN+rVV10": 1.04, "RPBE": 0.74, "rev-vdW-DF2": 0.93, "HSE06": 0.89}, "methods_on_the_sign": "they agree", "bonds_cut": {"Ge–O": 2, "O–H": 1, "Br–H": 1}, "net_bonds_gained_by_the_rest": {"Ge–Br": 2}, "its_ligands": "It had none of its 2 ligands, and took 2 from other atoms.", "atoms_tried": 12, "largest_move_of_the_rest_Å": 2.43}]}, "the_modified_layer": {"about": "All in r²SCAN+rVV10, as means over each group. For the surface's own atoms, two numbers are the values before and after the modification. Bonds are judged by distance. A back bond joins two of the starting surface's atoms, other than H and terminal groups, and counts as broken once it's 25% longer or another atom has gone into it. ICOHP (more negative for a stronger covalent bond, and not a bond energy) and the bond order ICOBI come from our DFT code's own, still provisional projection, and compare only between bonds of the same elements. Bader's charges are left out where their basins are in doubt. Löwdin's depend on the projection, and show only trends.", "added_atoms": [{"atoms": "5 Br, bonded to 1 Ge", "height_over_those_Å": 2.4, "Bader_charge_e": -0.48, "Löwdin_charge_e": -0.23, "Br–Ge": {"length_Å": 2.445, "range_Å": [2.42, 2.47], "ICOHP_eV": -4.63, "ICOBI": 0.68}}, {"atoms": "1 Br, bonded to 1 H", "height_over_those_Å": 1.41, "Bader_charge_e": -0.27, "Löwdin_charge_e": -0.21, "Br–H": {"length_Å": 1.448, "ICOHP_eV": -6.86, "ICOBI": 0.86}}, {"atoms": "5 H, bonded to 1 O", "height_over_those_Å": 0.62, "Bader_charge_e": 0.62, "Löwdin_charge_e": 0.38, "H–O": {"length_Å": 0.997, "ICOHP_eV": -8.53, "ICOBI": 0.69}}, {"atoms": "1 H, bonded to 1 Br", "height_over_those_Å": -1.41, "Bader_charge_e": 0.24, "Löwdin_charge_e": 0.2, "H–Br": {"length_Å": 1.448, "ICOHP_eV": -6.86, "ICOBI": 0.86}}], "lowest_and_highest_added_atom_over_the_starting_top_Å": [0.56, 3.11], "mean_distance_to_the_nearest_like_added_atom_Å": {"H": 3.05, "Br": 3.34}, "the_surface's_atoms": [{"atoms": "5 Ge, bonded to 1 Br of the added atoms", "rise_Å": 0.23, "Bader_charge_e": [2.53, 2.41], "change_of_Löwdin_charge_e": -0.2, "back_bonds_an_atom": {"before": 5.0, "kept": 5.0}, "kept_back_bonds": {"to": "O", "length_Å": [1.852, 1.905], "ICOHP_eV": [-6.25, -5.42], "ICOBI": [0.613, 0.51]}}, {"atoms": "5 O, bonded to 1 H of the added atoms", "rise_Å": -0.02, "Bader_charge_e": [-1.23, -1.25], "change_of_Löwdin_charge_e": 0.1, "back_bonds_an_atom": {"before": 2.0, "kept": 2.0}, "kept_back_bonds": {"to": "Ge", "length_Å": [1.787, 1.914], "ICOHP_eV": [-7.64, -5.33], "ICOBI": [0.73, 0.502]}}], "broken_back_bonds_in_the_cell": 0, "held_by_hydrogen_bonds_alone": {"HBr": 1}}, "levels_eV": {"about": "The edges are the highest filled and lowest empty levels on the mesh, from the vacuum over the top face. The whole slab's are often states of its untreated back, so the upper half's take only levels with a third or more of their weight above about the starting slab's middle, and can jump by 1 eV or more as a level crosses that share. They are a thin slab's, which may be surface states, and aren't the bulk's ionisation energy or electron affinity.", "edges": {"r²SCAN+rVV10": {"before": {"whole_slab": [-8.27, -5.98], "upper_half": [-8.28, -5.98]}, "after": {"whole_slab": [-6.12, -5.86], "upper_half": [-6.12, -5.19]}}, "HSE06": {"before": {"whole_slab": [-9.12, -5.65], "upper_half": [-9.13, -5.65]}, "after": {"whole_slab": [-6.61, -5.51], "upper_half": [-6.61, -4.83]}}}, "rise_of_the_vacuum_level_over_the_held_atoms'_potential": {"r²SCAN+rVV10": 0.02, "RPBE": -0.05, "rev-vdW-DF2": -0.29, "HSE06": 0.0}}, "other_structures": {"others_that_r²SCAN+rVV10_relaxed_to_within_0.01_to_0.2_eV_a_cell": 1, "some_with_other_sites_or_bonds (which needn't be the next lowest)": [{"r²SCAN+rVV10_energy_above_this_one_eV_a_cell": 0.69, "added_atoms": "5 Br bonded to 1 Ge; 5 H bonded to 1 O; 1 Br bonded to 1 H; 1 H bonded to 1 Br. Broken bonds of the surface's own: 1."}]}, "structure": {"about": "Relaxed in r²SCAN+rVV10, in Cartesian Å, and without its 102 deepest atoms.", "cell": [[10.619, 0.0, 0.0], [3.333, 10.083, 0.0], [0.0, 0.0, 31.0]], "added": ["Br 12.12 8.56 17.03", "H 11.83 8.43 15.62", "Br 9.16 2.44 15.12", "Br 6.32 1.08 15.11", "Br 7.14 9.28 15.11", "Br 11.50 4.72 15.08", "Br 4.77 7.05 15.08", "H 10.20 0.59 14.55", "H 9.79 6.14 14.54", "H 2.75 1.04 14.51", "H 6.45 5.66 14.50", "H 5.12 2.73 14.49"], "others": ["O 9.31 6.74 13.92", "O 6.96 5.04 13.90", "O 3.35 10.06 13.90", "O 2.30 1.69 13.89", "O 4.64 3.38 13.89", "O 11.62 8.40 13.86", "Ge 8.82 2.53 12.71", "Ge 6.46 0.85 12.71", "Ge 7.44 9.24 12.70", "Ge 12.73 9.22 12.70", "Ge 10.49 7.63 12.70", "O 9.31 9.11 12.70", "Ge 11.15 4.24 12.69", "O 9.26 4.37 12.69", "Ge 5.12 7.53 12.68", "O 7.01 7.40 12.68", "Ge 8.15 5.90 12.66", "O 8.33 0.72 12.66", "O 6.94 2.71 12.65", "Ge 3.49 2.52 12.64", "Ge 1.14 0.83 12.63", "Ge 5.82 4.19 12.63", "O 10.72 2.41 12.62", "O 2.43 4.09 12.62", "O 4.56 1.00 12.62", "O 5.54 9.36 12.61", "O 3.24 7.66 12.59", "O 4.66 5.68 12.53", "O 11.62 6.06 12.52", "Ge 2.82 5.89 12.37", "O 9.30 6.76 11.49", "O 13.91 10.07 11.48", "O 6.99 5.05 11.46", "O 2.31 1.69 11.46", "O 4.66 3.34 11.44", "O 11.60 8.44 11.42", "O 8.80 2.53 10.76", "O 7.47 9.24 10.76", "O 6.47 0.84 10.76", "O 11.13 4.21 10.72", "O 5.15 7.55 10.72", "O 2.83 5.87 10.59"]}, "run_times": ["r²SCAN+rVV10 relaxation of the starting surface in our DFT code, with other functionals' single points (144 atoms): 1,311 s on 16 vCPUs (Intel Xeon).", "r²SCAN+rVV10 relaxations of a gas in our DFT code, with other functionals' single points, 3 runs (2 to 5 atoms): 87 to 800 s each on 8 vCPUs (AMD EPYC).", "relaxations with the treatment undone, on the learned potential PET-MAD-S (1.6): 30 s on 16 vCPUs (Intel Xeon 6975P-C).", "HSE06 single points in our DFT code, from r²SCAN+rVV10's states, 2 runs (144 to 151 atoms): 51 to 121 s each on one H100.", "basin hopping on the learned potentials PET-MAD-XS and PET-MAD-S (1.6), 3 runs (156 atoms): 4,252 to 6,359 s each on 16 vCPUs (AMD EPYC, Intel Xeon).", "r²SCAN+rVV10 relaxations of a coverage's candidates in our DFT code, with other functionals' single points, 2 runs (156 atoms): 2,783 to 3,393 s each on 16 vCPUs (AMD EPYC, AMD EPYC 9755).", "relaxations with a learned potential, and not DFT, 2 runs (156 atoms): 1 to 4 s each on one shared H100.", "r²SCAN+rVV10 relaxations of the surfaces that products leave behind, in our DFT code, with other functionals' single points (153 atoms): 4,625 s on 16 vCPUs (Intel Xeon Platinum 8488C)."]}